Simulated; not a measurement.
{"formula": "CrSbTe3", "space_group": "Pnma", "property": "relaxed structure and formation energy", "method": {"name": "r²SCAN+rVV10", "program": "dft", "known_error": "On crystals of molecules or chains in our tests, it missed measured formation enthalpies by 0.07 eV per atom and volumes by 3% on average. Its competing phases and elements may have used any of our builds. Put on one zero, their energies agreed within 0.13 meV per atom in nine of ten, but about one magnetic run in fifty ended in another state."}, "notes": ["A learned potential took the relaxation's first steps, and DFT finished it. No distortion of lower symmetry was looked for, except any that an order of spins or orbitals brings, so the crystal may be unstable against one.", "The values with spin–orbit coupling rest on a further run, with no atom moved and the spins started along c. All the others leave it out.", "The hull is built from a list of measured and predicted phases of these elements, in the same method. Most of those were relaxed by a learned potential and then loosely by DFT, which in a few left the potential's cell as it was.", "In our tests the cohesive energies of 22 transition metals missed by 0.4 eV per atom on average, and a compound carries its elements' errors in proportion.", "A label such as Te1 counts that element's sites, in the structure's order.", "Our list of phases has no other structure of this formula, so none was compared.", "Its gap is called direct or indirect in the zone of the magnetic cell, which is twice as large as the crystal's primitive cell and folds its bands.", "Without a U, the gap in r²SCAN+rVV10 of a compound with moments on an open d shell can be several times too narrow.", "With spin–orbit coupling a gap in r²SCAN+rVV10 is usually too narrow, so it needn't be nearer the real one than the gap without.", "r²SCAN+rVV10 can choose the wrong magnetic order, or give one to a crystal that really has none."], "caution": "Some of these results are doubtful; see the notes after them.", "values": {"formation_energy_eV_per_atom": -0.289, "energy_above_hull_meV_per_atom": 2, "cohesive_energy_eV_per_atom": 3.1, "band_gap_eV": 0.68, "gap_is_direct": false, "least_direct_gap_eV": 0.76, "density_g_per_cm3": 6.32, "volume_Å3_per_atom": 29.23, "magnetic_order": "antiferromagnetic", "kind_of_order_is_decided_in_this_method": true, "net_moment_μB_per_formula_unit": 0.0, "formation_energy_with_spin_orbit_eV_per_atom": -0.281, "band_gap_with_spin_orbit_eV": 0.54, "dimensions_of_bonding": 1, "is_polar": false, "nearest_neighbours_Å": {"Cr–Te": 2.71, "Sb–Te": 2.88}, "neighbours": {"Cr": "6 Te at 2.71 to 2.80 Å [CrTe₆ octahedron, angles 84 to 97°]", "Sb": "6 Te (3 at 2.88 to 2.91 and 3 at 3.40 to 3.43 Å)", "Te1": "2 Cr at 2.80 Å and 3 Sb (1 at 2.91 and 2 at 3.43 Å)", "Te2": "1 Cr at 2.75 Å and 2 Sb at 2.88 Å", "Te3": "3 Cr (1 at 2.71 and 2 at 2.74 Å) and 1 Sb at 3.40 Å"}, "shortest_distances_of_other_pairs_Å": {"Cr–Cr": 3.99}, "lowest_mixture_of_other_formulas": [{"formula": "Cr2Te3", "space_group": "P-31c", "share_of_atoms": 0.5, "formation_energy_eV_per_atom": -0.454, "structure_is_from": "the Materials Project"}, {"formula": "Sb2Te3", "space_group": "R-3m", "share_of_atoms": 0.5, "formation_energy_eV_per_atom": -0.128, "structure_is_from": "the Materials Project"}], "energy_above_that_mixture_meV_per_atom": 2}, "structure": {"cell": {"a": 9.963, "b": 4.102, "c": 14.308}, "sites": [["Cr", "4c", 0.1605, 0.25, 0.0421], ["Sb", "4c", 0.0273, 0.25, 0.6553], ["Te", "4c", 0.1713, 0.25, 0.4787], ["Te", "4c", 0.2877, 0.25, 0.2125], ["Te", "4c", 0.4954, 0.25, 0.6083]], "relaxed_in": "r²SCAN+rVV10", "before_relaxation": {"source": "a guess, made by putting other elements into another crystal's structure, and relaxing or resizing it with learned potentials", "space_group": "Pnma", "cell": {"a": 10.063, "b": 4.122, "c": 14.587}, "sites": [["Cr", "4c", 0.158, 0.25, 0.043], ["Sb", "4c", 0.0333, 0.25, 0.6513], ["Te", "4c", 0.1747, 0.25, 0.4791], ["Te", "4c", 0.2863, 0.25, 0.2109], ["Te", "4c", 0.4969, 0.25, 0.6071]]}}, "notes_on_the_results": {"notes": ["Through its 6 Te, Cr shares edges with 4 Cr and 3 Sb, and corners with 5 Sb. Through its 6 Te, Sb shares edges with 3 Cr and 4 Sb, and corners with 5 Cr.", "The strongest bonds, judged by their lengths, form chains, and the shortest contact between those is Sb–Te at 3.40 Å.", "The formation energy is relative to antiferromagnetic bcc Cr, rhombohedral Sb and trigonal Te.", "The relaxed crystal is itself among the listed phases, one built by analogy with a form of CrSbSe₃.", "Its band edges weren't searched for again with spin–orbit coupling, so its gap with that may be too wide."]}, "run_times": {"relaxation_and_ground_state": ["The learned potential PET-OMat, first guess at the structure, which DFT may not use (20 atoms): 12 s on 4 vCPUs (Intel Xeon).", "r²SCAN+rVV10 single point (20 atoms, 20 k-points, spin-polarised): 30 s on 4 vCPUs (AMD EPYC).", "r²SCAN+rVV10 single point, 12 runs (spin-polarised): from 12 s (20 atoms, 36 k-points, light settings) to 27 s (40 atoms, 20 k-points, light settings) on 16 vCPUs (AMD EPYC), summing to 3.8 min.", "r²SCAN+rVV10 relaxation, 4 runs (spin-polarised): from 24 s (20 atoms, 72 k-points, 2 steps) to 88 s (40 atoms, 40 k-points, 5 steps) on 16 vCPUs (AMD EPYC), summing to 3.0 min.", "r²SCAN+rVV10 single point with band energies, 3 runs (40 atoms, spin-polarised): from 50 s (18 k-points, bands at 15 k-points) to 4.2 min (40 k-points, bands at 92 k-points) on 16 vCPUs (AMD EPYC), summing to 6.7 min.", "r²SCAN+rVV10+SOC single point with band energies (40 atoms, 18 k-points, bands at 15 k-points): 4.0 min on 16 vCPUs (AMD EPYC).", "Together these used 4.7 vCPU-hours."]}}